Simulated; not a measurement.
{"formula": "La2Rh4InSb3", "space_group": "P-4m2", "property": "magnetic moments under pressure", "method": {"name": "r²SCAN, from cells of slightly less and more volume with the shape and atoms relaxed, at 0 K", "program": "dft", "known_error": "In our tests of r²SCAN on three strongly magnetic metals, the net moment's fall with pressure was within 12% of the measured one in two of them, but three times too small in YFe₂, and in 29 crystals whose d ln m/d ln V was 1 or more, another meta-GGA found no magnetic order in half, and typically differed by a factor of two in the rest."}, "notes": ["The values leave out spin–orbit coupling.", "The remaining notes are on the crystal's structure and ground state.", "The magnetic orders were compared without spin–orbit coupling, which is strong on Rh, and can change which is lowest."], "caution": "The crystal's structure or ground state is in some doubt; see the notes after the results.", "values": {"log_moment_slope_with_log_volume": 2.62, "hydrostatic_bulk_modulus_GPa": 121}, "structure": {"cell": {"a": 4.49, "c": 10.761}, "sites": [["La", "2g", 0, 0.5, 0.2484], ["Rh", "1a", 0, 0, 0], ["Rh", "1b", 0.5, 0.5, 0], ["Rh", "2g", 0, 0.5, 0.632], ["In", "1c", 0.5, 0.5, 0.5], ["Sb", "1d", 0, 0, 0.5], ["Sb", "2g", 0, 0.5, 0.8704]], "relaxed_in": "r²SCAN", "starting_structure": "a calculated one from the Alexandria database"}, "ground_state": {"method": "r²SCAN", "program": "dft", "energy_above_hull_meV_per_atom": 0, "magnetic_order": "ferromagnetic", "kind_of_order_is_decided_in_this_method": false}, "notes_on_the_results": {"notes": ["With 2% less and more volume (steps of 0.02 in ln V), and the shape and atoms relaxed, in the same magnetic order, the pressure changes by +2.53 and −2.30 GPa, which is a bulk modulus of 121 GPa. Each 1% of volume changes a by 0.40% and c by 0.21%.", "The integral of the spin density's size, which is 0.10 μB per atom, changes by −5.51% when squeezed and by +4.95% when stretched, so d ln m/d ln V is 2.62. The net moment changes by −0.044 and +0.039 μB per formula unit.", "The remaining notes are on the crystal's structure and ground state.", "The magnetic order is undecided, since the lowest states are too close to rank with confidence. DFT often gives a metal weak moments that the real one lacks, so this one's may not be real."]}, "run_times": {"this_property": ["r²SCAN relaxation in a fixed cell, 5 runs (10 atoms, 384 k-points, spin-polarised): from 27 s (1 step) to 53 s (4 steps) on 16 vCPUs (AMD EPYC), summing to 3.5 min."]}}